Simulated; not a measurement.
{"formula": "Lu2Ru2O7", "space_group": "Fd-3m", "property": "a calculation that gave no result", "of": {"calculation": "a slab", "settings": {"faces": 3, "most_electrons": 3000, "hybrid_electrons": 1200, "states": true, "thickness": 12, "hybrid": true}, "face": "(3 1 1)", "cut": "2 of 2"}, "method": {"name": "a slab, for the crystal as relaxed in r²SCAN", "program": "dft"}, "notes": ["The remaining notes are on the crystal's structure and ground state.", "r²SCAN can choose the wrong magnetic order, or give one to a crystal that really has none."], "caution": "The crystal's structure or ground state is in some doubt; see the notes after the results.", "structure": {"origin_choice": 2, "cell": {"a": 10.051}, "sites": [["Lu", "16c", 0, 0, 0], ["Ru", "16d", 0.5, 0.5, 0.5], ["O", "8a", 0.125, 0.125, 0.125], ["O", "48f", 0.4111, 0.125, 0.125]], "relaxed_in": "r²SCAN", "starting_structure": "a calculated one from the Materials Project"}, "ground_state": {"method": "r²SCAN", "program": "dft", "energy_above_hull_meV_per_atom": 0, "magnetic_order": "antiferromagnetic", "kind_of_order_is_decided_in_this_method": false}, "notes_on_the_results": {"notes": ["The slab of (3 1 1) gave no values. A run needed more time or memory than it was given.", "The remaining notes are on the crystal's structure and ground state.", "The magnetic order is undecided, since the states that were compared may fill their orbitals differently.", "In its magnetic order, a distortion shifts atoms by up to 0.02 Å, which is averaged out in the structure that is given.", "Without a U, the gap in r²SCAN of a compound with moments on an open d shell can be several times too narrow.", "The ground state leaves out spin–orbit coupling, which is strong on Ru, and can change or remove the moments, and with them the order and any gap."]}, "run_times": {"this_calculation": ["The learned potential PET-OMat, first guess at the structure, which DFT may not use (44 atoms): 7 s on 4 vCPUs (Intel Xeon).", "The learned potential PET-OMat, screening and relaxations of candidate slabs, 6 runs: from 10 s (at most 96 atoms) to 12 min (at most 177 atoms, 4 faces) on 16 vCPUs, summing to 24 min.", "r²SCAN single point, 12 runs (spin-polarised): from 97 s (44 atoms, 4×4×4 k-mesh) to 2.1 h (132 atoms, 12 k-points, cell with vacuum) on 16 vCPUs (AMD EPYC), summing to 4.6 h.", "r²SCAN single point, 7 runs (spin-polarised): from 13 min (44 atoms, 480 k-points) to 8.0 h (264 atoms, 6 k-points, cell with vacuum) on 32 vCPUs, summing to 15 h.", "r²SCAN relaxation in a fixed cell, 5 runs (spin-polarised, cell with vacuum): from 1.8 h (88 atoms, 12 k-points, 11 steps) to 8.0 h (132 atoms, 12 k-points, 11 steps) on 16 vCPUs (AMD EPYC), summing to 18 h.", "r²SCAN relaxation in a fixed cell, 2 runs (132 atoms, spin-polarised, cell with vacuum): 1.8 h (16 k-points, 7 steps) and 8.5 h (24 k-points, 11 steps) on 32 vCPUs (AMD EPYC).", "r²SCAN single point with band energies, 2 runs (132 atoms, spin-polarised, cell with vacuum): 72 min (16 k-points, bands at 20 k-points) and 1.9 h (48 k-points, bands at 14 k-points) on 32 vCPUs.", "r²SCAN single point with band energies (44 atoms, 18 k-points, bands at 1 k-point, spin-polarised): 1.9 min on 4 vCPUs (AMD EPYC).", "r²SCAN single point with band energies, 2 runs (spin-polarised): 61 s (44 atoms, 32 k-points, bands at 1 k-point) and 98 min (132 atoms, 12 k-points, bands at 14 k-points, cell with vacuum) on 16 vCPUs (AMD EPYC).", "HSE06 single point with band energies (44 atoms, 18 k-points, bands at 1 k-point, spin-polarised): 8.4 min on 32 vCPUs (Intel Xeon).", "HSE06 single point, unfinished, 3 runs (88 atoms, spin-polarised, cell with vacuum): from 20 h (6 k-points) to 20 h (9 k-points) on 32 vCPUs (AMD EPYC), summing to 60 h.", "r²SCAN single point, out of memory, 2 runs (264 atoms, 20 k-points, spin-polarised, cell with vacuum): 11 to 12 s each on 16 vCPUs (AMD EPYC).", "r²SCAN single point, out of memory (264 atoms, 6 k-points, spin-polarised, cell with vacuum): 3 s on 32 vCPUs (AMD EPYC).", "r²SCAN single point, with its SCF unconverged (264 atoms, 6 k-points, spin-polarised, cell with vacuum): 4.6 h on 32 vCPUs (Intel Xeon).", "Together these used 3371 vCPU-hours."]}}